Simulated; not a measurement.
{"formula": "La4Mn2As5", "space_group": "P-3m1", "property": "plasma frequency and Fermi velocity", "method": {"name": "r²SCAN+rVV10", "program": "The DFT code and BoltzTraP2 26.3.1", "known_error": "In our tests on 28 metals, its plasma frequencies missed the measured ones by 13% in the median and were mostly too high, most of all in the magnets Fe and FeSn, at 1.7 and 2.6 times the measured."}, "notes": ["BoltzTraP2 interpolated the bands from 100 irreducible k-points. The sums over the Fermi surface are at 300 K, without spin–orbit coupling. The plasma frequency is Drude's, unscreened. All electrons are taken to have one mean free path λ, which isn't calculated. Correlations that make electrons heavier are left out.", "These are the figures of the magnetic order that is given, and can change much with that order.", "The remaining notes are on the crystal's structure and ground state.", "r²SCAN+rVV10 can give a metal moments that are too large, or that the real one lacks, and can choose the wrong order."], "values": {"plasma_frequency_eV": 2.03, "rms_fermi_velocity_1e5_m_per_s": 3.73, "resistivity_times_mean_free_path_1e-16_ohm_m2": 45.2, "lowest_plasma_frequency_eV": 1.34, "highest_plasma_frequency_eV": 2.3, "resistivity_times_mean_free_path_along_best_axis_1e-16_ohm_m2": 35.4, "resistivity_times_mean_free_path_along_worst_axis_1e-16_ohm_m2": 101}, "structure": {"cell": {"a": 4.313, "c": 17.774}, "sites": [["La", "2c", 0, 0, 0.2995], ["La", "2d", "1/3", "2/3", 0.1], ["Mn", "2d", "1/3", "2/3", 0.5484], ["As", "1a", 0, 0, 0], ["As", "2d", "1/3", "2/3", 0.4073], ["As", "2d", "1/3", "2/3", 0.7971]], "relaxed_in": "r²SCAN+rVV10", "starting_structure": "a calculated one from the Open Quantum Materials Database"}, "ground_state": {"method": "r²SCAN+rVV10", "program": "dft", "energy_above_hull_meV_per_atom": 0, "magnetic_order": "antiferromagnetic"}, "notes_on_the_results": {"notes": ["The plasma frequency is 2.30 eV in the ab plane and 1.34 along c, with a root mean square of 2.03. On their own k-mesh, these sums have 0.29 states per eV and atom at the Fermi level.", "The resistivity times λ is 35.4 × 10⁻¹⁶ Ω m² in the ab plane and 101 along c, with a harmonic mean of 45.2."]}, "run_times": {"this_property": ["r²SCAN+rVV10 single point with band energies, 3 runs (11 atoms, 450 k-points, spin-polarised): from 28 s (bands at 38 k-points) to 3.3 min (bands at 320 k-points) on 16 vCPUs, summing to 5.4 min.", "BoltzTraP2, band interpolation and Boltzmann transport, 2 runs (11 atoms, 6 bands): 3 s (38 irreducible k-points) and 3 s (100 irreducible k-points) on 4 vCPUs (AMD EPYC).", "Together these used 87 vCPU-minutes."]}}